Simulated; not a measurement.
{"reaction": "[SiF₄(OH)(H₂O)]⁻ + HF ⇌ [SiF₅(H₂O)]⁻ + H₂O", "what": "Exchange of hydroxide, oxide or water for HF, to give Si(IV) with 5 × fluoride, at a net charge of −1", "ligand": {"name": "fluoride", "as_a_neutral_molecule": "HF", "SMILES_without_its_movable_protons,_and_with_its_donors_numbered": "[F-:1]"}, "about": "An equilibrium in water at 25 °C and infinite dilution, of the sort that decides what wet etches, cleans and polishes dissolve and keep in solution. A complex here has one central atom, and is given in its lowest form found, with whatever number of bound waters that has. Ions and ligands are crossed to fill series, so many of these species would really precipitate, polymerise or react further, or form too slowly to be seen, and none of that is considered.", "series": ["Exchange of hydroxide, oxide or water for HF, to give M(IV) with 5 × fluoride, at a net charge of −1", "Exchange of hydroxide, oxide or water for L, with a charge of 0, to give Si(IV) with 5 × L, at a net charge of −1", "Exchange of hydroxide, oxide or water for HF, to give Si(IV) with n × fluoride, at a net charge of −1", "Exchange of hydroxide, oxide or water for HF, to give Si(IV) with 5 × fluoride, at a net charge of q"], "method": {"solvent": "There are two models of the water, both inside a continuum. The fuller one gives each solute 12 explicit outer waters, beyond any that are bound to its centre. The other has no outer waters. The continuum has no hydrogen bonds, and hydrates small or highly charged ions too weakly, so without outer waters a reaction that neutralises charge is often too favourable by many powers of ten.", "structures": "The learned potential OrbMol-v2, with a cheap continuum and corrections from DFT, searched the number of bound waters, the donors, the protons' places, the shape and the conformation. The lowest forms were then relaxed in B3LYP-D4 by PySCF, in C-PCM water with SMD's radii, with def2-SVP on H to F, def2-TZVP on heavier atoms (less the main groups' f functions), and diffuse functions on N, chalcogens and halogens. They were ranked by their free energy in ωB97M-V, the main method, less 8 kJ/mol for each bound water, which is our estimate of its gain from outer waters. The lowest was given outer waters, as were any close second and any likely form with one or two more bound waters, which may last only among outer ones. The lowest of those was then taken, by that method and the potential's vibrations, or by DFT's own where those were in doubt. It's used in every method. The model with no outer waters uses the form from which that cluster was begun, which needn't be its own lowest. Except under its clusters, a species is described below as it is with no outer waters.", "outer_waters": "The learned potential searched about 250 arrangements of the outer waters on that form, and B3LYP-D4 relaxed the whole of the likeliest cluster in which the solute keeps its protons and ligands. Its vibrations are from one-sided differences of DFT's forces, less the potential's estimate of their anharmonic error. A solute X has the chemical potential of X(H₂O)₁₂, less that of (H₂O)₁₂ at a twelfth of the liquid's concentration. One minimum so stands for the liquid's many arrangements. Bound waters may come off as it relaxes, which leaves more than 12 outer ones, and those further ones are subtracted at water's own chemical potential. The solute's conformation isn't searched again among the waters, so it may keep an inner hydrogen bond that they would really open. A free ligand, or an ion with only water's ligands, usually has the mean of two or three independent searches. Any CCSD(T) value with outer waters is ωB97M-V's, plus what CCSD(T) changes in the reaction without them, in which each proton is for this counted as H₃O⁺ less H₂O. There is none if a species has another form among the waters.", "free_energies": "All methods share the terms for nuclear motion: a rigid rotor with B3LYP-D4's unscaled harmonic vibrations, from differences of its forces, with Grimme's free-rotor entropy for modes under about 100 cm⁻¹. Small imaginary wavenumbers, which waters' nearly free turns often give, count as real. The terms include the spin's multiplicity and the symmetry number, which for a complex and its clusters is that of its donors on the nearest ideal polyhedron, halved if it's chiral and its ligand isn't. A linear complex has the whole molecule's, if that is larger. Other forms, conformers and orbital degeneracy aren't counted. Solutes are at 1 mol/L, and water is the pure liquid.", "energies": "Final energies are single points by PySCF, in the def2-TZVPD basis with density fitting, in SMD's continuum of water at 25 °C, with SMD18's radii for Br and I and at least 2 Å for each metal. Elements past Kr have def2's scalar-relativistic core potentials, and there is no other relativity, no spin–orbit coupling and no counterpoise correction. The second continuum is C-PCM, with 1.2 times the van der Waals radii (1.32 Å for H, and at least 2.4 Å for metals) and no surface tensions. The values in a vacuum are on the same structures. There most ions with two or more negative charges don't bind their last electrons, which only the basis holds in. CCSD(T) is a composite estimate of its basis limit in a vacuum, with ωB97M-V's solvation energy added: Hartree–Fock in quadruple zeta, MP2's correlation extrapolated from triple and quadruple zeta (both by PySCF), and Psi4's DLPNO-CCSD(T) less its local MP2 in triple zeta, with its normal cut-offs, but for a tight one on pairs and looser ones on triples. The bases are jun-cc-pV(n+d)Z for H, B to F and Al to Cl, cc-pwCVnZ for the d block, and aug-cc-pwCVnZ less its highest diffuse shell for the heavier p block, with core potentials from Cu on. The d block's outer cores and the heavier p block's d shells are correlated, and other cores are frozen. On 14 small reactions of ours, the local approximation was 0.014 eV (0.6% of their mean size) from canonical CCSD(T) on average, and at most 0.04 eV (3%), and bound every complex a little too weakly.", "water": "With outer waters, a water molecule's chemical potential is the step from (H₂O)₁₂ to (H₂O)₁₃, by the means of about 16 searches of each. Without them, it's that of one molecule in the continuum, at 55.34 mol/L.", "properties": "Charges, spins and Wiberg's bond orders are of ωB97M-V's orbitals in SMD, in intrinsic atomic orbitals that are built on the free atoms' Hartree–Fock orbitals. The frontier levels are that calculation's too, where the lowest empty one is often a diffuse state, and the dipole is about the centre of mass.", "tests": "Of 464 species that were searched again with twice the starts, 13 came out over 14 kJ/mol lower with outer waters, which is 2.5 powers of ten in a constant, and 13 as much higher. The largest fall was 25 kJ/mol. Of 925 searches of outer waters on ions that had several, 1 ended over 25 kJ/mol above their middle one, or the lower of two. Such a stray is left out, but wouldn't be noticed in a complex with a ligand, which nearly always has only one. In 189 reactions with no outer waters, ωB97M-V/def2-QZVPPD was 2.9 kJ/mol from the main method on average (4.2% of their free energies' mean size). In 189 reactions with no outer waters, ωB97M-V by Psi4 was 0.9 kJ/mol from the main method on average (1.3% of their free energies' mean size).", "runs": "The runs below include those on rival forms, whose warnings needn't apply to the forms that are used."}, "results": [{"model": "with 12 outer waters", "equation": "[SiF₄(OH)(H₂O)]⁻ + HF ⇌ [SiF₅(H₂O)]⁻ + H₂O", "known_error": "We found too few measured constants of this sort to check it. As a rough guide, this is the check of our binding constants. Against 553 binding constants that were measured, or follow from measured constants, ωB97M-V's values with 12 outer waters were 2.5 powers of ten off on average (50% of their mean size), with a mean error of +1.8.", "scatter": "Independent searches of one solute's outer waters scatter by about 6 kJ/mol, which here is a standard deviation of about 1.5 in the value.", "log₁₀ K of exchange": {"ωB97M-V": 6.4, "PBE0-D3(BJ)": 5.8, "r²SCAN-D4": 5.3}, "agreement": "The 3 methods agree in sign, and span 1.1, or 17% of ωB97M-V's value. They share the structures and the model of the water, whose errors aren't in that spread."}, {"model": "with no outer waters", "equation": "[SiF₄(OH)]⁻ + HF ⇌ [SiF₅(H₂O)]⁻", "known_error": "We found too few measured constants of this sort to check it. As a rough guide, this is the check of our binding constants. Against 553 binding constants that were measured, or follow from measured constants, ωB97M-V's values with no outer waters were 9.3 powers of ten off on average (185% of their mean size), with a mean error of +9.3.", "log₁₀ K of exchange": {"ωB97M-V": 4.4, "PBE0-D3(BJ)": 3.3, "r²SCAN-D4": 5.0, "LC-ωPBE-D3(BJ)": 3.7, "CCSD(T)": 3.3}, "agreement": "The 5 methods agree in sign, and span 1.7, or 39% of ωB97M-V's value. They share the structures and the model of the water, whose errors aren't in that spread.", "in_another_continuum": {"ωB97M-V in C-PCM": 3.7}}], "free_energy's_parts_kJ_per_mol": {"ωB97M-V energy in a vacuum": -28.3, "ωB97M-V SMD solvation": -40.4, "B3LYP-D4 nuclear motion, with spin and symmetry": 43.4, "total with no outer waters": -25.3, "ωB97M-V change to the model with outer waters": -11.1, "total with 12 outer waters": -36.4}, "species": [{"species": "[SiF₄(OH)]⁻", "spin": "singlet", "coordination_number": 5, "shape": "trigonal bipyramidal", "opposite_each_other": ["F and F"], "bonds_to_the_centre": [{"donor": "F", "B3LYP-D4_lengths_Å": [1.641, 1.641, 1.688, 1.703], "ωB97M-V_bond_orders": [0.58, 0.58, 0.52, 0.51]}, {"donor": "OH", "B3LYP-D4_lengths_Å": [1.662], "ωB97M-V_bond_orders": [0.72]}], "ωB97M-V_charges_e": {"Si": 2.05, "F, on average": -0.63, "OH": -0.52}, "most_positive_proton": {"on": "O", "ωB97M-V_charge_e": 0.41, "B3LYP-D4_bond_length_Å": 0.968}, "ωB97M-V_levels_eV": {"highest filled": -11.785, "lowest empty": 0.856}, "ωB97M-V_dipole_D": 2.3, "ωB97M-V_SMD_solvation_energy_kJ_per_mol": -237.4, "CCSD_T1_diagnostic": 0.0115, "B3LYP-D4_zero_point_energy_kJ_per_mol": 66.9, "symmetry_number": 2, "searched": {"relaxations by the learned potential": 352, "constitutions ranked by DFT": 6, "forms that DFT began to relax": 6}, "other_forms": [{"form": "[SiF₄(OH)(H₂O)]⁻", "spin": "singlet", "shape": "octahedral", "donors": {"F": 4, "OH": 1, "H₂O": 1}, "free_energy_above_it_with_no_outer_waters_kJ_per_mol": {"ωB97M-V": 28.2, "PBE0-D3(BJ)": 34.2, "r²SCAN-D4": 28.1, "LC-ωPBE-D3(BJ)": 32.6}}], "forms_compared_with_outer_waters": {"about": "Each is from its own search, and as DFT left it. Their free energies are by ωB97M-V and the learned potential's vibrations, and are unsure by about 10 kJ/mol. ", "forms": [{"form": "[SiF₄(OH)(H₂O)]⁻", "spin": "singlet", "shape": "octahedral", "donors": {"F": 4, "OH": 1, "H₂O": 1}, "free_energy_kJ_per_mol": 0}, {"form": "[SiF₄(OH)]⁻", "spin": "singlet", "shape": "trigonal bipyramidal", "donors": {"F": 4, "OH": 1}, "free_energy_kJ_per_mol": 11}]}, "its_clusters_with_outer_waters": [{"its_form_in_this_cluster": {"form": "[SiF₄(OH)(H₂O)]⁻", "spin": "singlet", "shape": "octahedral", "donors": {"F": 4, "OH": 1, "H₂O": 1}}, "hydrogen_bonds_given_to_the_outer_waters": 3, "hydrogen_bonds_taken_from_them": 5, "ωB97M-V_charge_on_them_e": -0.05, "B3LYP-D4_bonds_to_the_centre_Å": {"F": [1.703, 1.712, 1.714, 1.718], "OH": [1.718], "H₂O": [1.87]}, "ωB97M-V_chemical_potential_less_that_with_no_outer_waters_kJ_per_mol": 4.0}]}, {"species": "HF", "spin": "singlet", "most_positive_proton": {"on": "F", "ωB97M-V_charge_e": 0.511, "B3LYP-D4_bond_length_Å": 0.936}, "ωB97M-V_most_negative_donor's_charge_e": -0.51, "ωB97M-V_levels_eV": {"highest filled": -14.327, "lowest empty": 2.126}, "ωB97M-V_dipole_D": 2.17, "ωB97M-V_SMD_solvation_energy_kJ_per_mol": -17.9, "CCSD_T1_diagnostic": 0.01, "B3LYP-D4_zero_point_energy_kJ_per_mol": 23.4, "symmetry_number": 1, "searched": {"relaxations by the learned potential": 88, "constitutions ranked by DFT": 1, "forms that DFT began to relax": 1}, "its_clusters_with_outer_waters": [{"hydrogen_bonds_given_to_the_outer_waters": 1, "hydrogen_bonds_taken_from_them": 2, "ωB97M-V_charge_on_them_e": 0.17, "ωB97M-V_chemical_potential_less_that_with_no_outer_waters_kJ_per_mol": -12.1}, {"hydrogen_bonds_given_to_the_outer_waters": 1, "hydrogen_bonds_taken_from_them": 1, "ωB97M-V_charge_on_them_e": 0.16, "ωB97M-V_chemical_potential_less_that_with_no_outer_waters_kJ_per_mol": -9.1}, {"hydrogen_bonds_given_to_the_outer_waters": 1, "hydrogen_bonds_taken_from_them": 2, "ωB97M-V_charge_on_them_e": 0.17, "ωB97M-V_chemical_potential_less_that_with_no_outer_waters_kJ_per_mol": -8.6}]}, {"species": "[SiF₅(H₂O)]⁻", "spin": "singlet", "coordination_number": 6, "shape": "octahedral", "opposite_each_other": ["F and F", "F and F", "F and H₂O"], "bonds_to_the_centre": [{"donor": "F", "B3LYP-D4_lengths_Å": [1.667, 1.683, 1.684, 1.684, 1.688], "ωB97M-V_bond_orders": [0.54, 0.52, 0.52, 0.52, 0.52]}, {"donor": "H₂O", "B3LYP-D4_lengths_Å": [2.01], "ωB97M-V_bond_orders": [0.32]}], "ωB97M-V_charges_e": {"Si": 2.03, "F, on average": -0.65, "H₂O": 0.2}, "most_positive_proton": {"on": "O", "ωB97M-V_charge_e": 0.442, "B3LYP-D4_bond_length_Å": 0.973}, "ωB97M-V_levels_eV": {"highest filled": -11.867, "lowest empty": 0.848}, "ωB97M-V_dipole_D": 7.63, "ωB97M-V_SMD_solvation_energy_kJ_per_mol": -295.7, "CCSD_T1_diagnostic": 0.0112, "B3LYP-D4_zero_point_energy_kJ_per_mol": 102.2, "symmetry_number": 4, "searched": {"relaxations by the learned potential": 352, "constitutions ranked by DFT": 5, "forms that DFT began to relax": 6}, "other_forms": [{"form": "[SiF₅]⁻", "spin": "singlet", "shape": "trigonal bipyramidal", "donors": {"F": 5}, "free_energy_above_it_with_no_outer_waters_kJ_per_mol": {"ωB97M-V": -6.5, "PBE0-D3(BJ)": -12.4, "r²SCAN-D4": -5.9, "LC-ωPBE-D3(BJ)": -9.9}}], "B3LYP-D4_harmonic_wavenumbers_cm⁻¹": "73 215 220 231 259 322 341 409 428 429 439 479 571 622 696 709 742 785 1578 3734 3804", "B3LYP-D4_atoms_Å": "Si 0.000 0.000 0.000; F -0.705 -0.249 -1.509; F 0.961 -1.362 -0.047; F -1.292 -0.808 0.726; F 1.165 0.982 -0.717; F 0.516 0.511 1.518; O -1.152 1.647 0.053; H -1.458 1.890 0.943; H -1.948 1.590 -0.503", "forms_compared_with_outer_waters": {"about": "Each is from its own search, and as DFT left it. Their free energies are by ωB97M-V and the learned potential's vibrations, and are unsure by about 10 kJ/mol. ", "forms": [{"form": "[SiF₅(H₂O)]⁻", "spin": "singlet", "shape": "octahedral", "donors": {"F": 5, "H₂O": 1}, "free_energy_kJ_per_mol": 0}, {"form": "[SiF₅]⁻", "spin": "singlet", "shape": "trigonal bipyramidal", "donors": {"F": 5}, "free_energy_kJ_per_mol": 53}]}, "its_clusters_with_outer_waters": [{"hydrogen_bonds_given_to_the_outer_waters": 2, "hydrogen_bonds_taken_from_them": 5, "ωB97M-V_charge_on_them_e": 0.02, "B3LYP-D4_bonds_to_the_centre_Å": {"F": [1.695, 1.696, 1.703, 1.703, 1.704], "H₂O": [1.828]}, "ωB97M-V_chemical_potential_less_that_with_no_outer_waters_kJ_per_mol": -17.0}], "the_first_cluster's_B3LYP-D4_atoms_Å": "Si 0.000 0.000 0.000; F -0.172 -0.421 -1.641; F 1.583 -0.606 0.024; F -0.608 -1.525 0.455; F 0.544 1.538 -0.489; F 0.109 0.486 1.621; O -1.724 0.607 -0.003; H -1.941 1.563 0.284; H -2.315 0.353 -0.785; O -0.418 -2.777 -2.905; H -0.277 -1.885 -2.518; H -1.215 -3.077 -2.421; O -4.130 1.977 -5.128; H -4.434 2.116 -4.200; H -3.877 2.858 -5.444; O -0.481 2.494 -2.914; H -0.090 2.099 -2.110; H -0.922 1.748 -3.381; O -1.965 0.532 -4.202; H -1.687 -0.254 -4.731; H -2.683 0.993 -4.695; O -2.600 3.908 -1.844; H -3.379 3.346 -2.045; H -1.840 3.434 -2.265; O -2.578 -2.729 -1.083; H -3.143 -3.355 -0.607; H -1.940 -2.388 -0.421; O -3.266 -0.167 -1.944; H -3.209 -1.130 -1.752; H -2.763 -0.013 -2.788; O -2.313 3.005 0.717; H -1.494 3.296 1.178; H -2.349 3.469 -0.159; O -1.103 -1.798 -5.392; H -0.879 -2.251 -4.541; H -1.826 -2.320 -5.772; O 0.015 3.199 2.229; H 0.777 3.665 1.853; H 0.174 2.255 2.025; O -4.719 2.127 -2.422; H -4.394 1.245 -2.131; H -5.610 2.221 -2.052; O 1.932 -3.152 -1.181; H 1.165 -3.191 -1.785; H 1.839 -2.283 -0.744"}], "run_times": ["a search by a learned potential (OrbMol-v2, with a cheap continuum), with single points by B3LYP-D4 in C-PCM water in PySCF, 4 runs (2 to 10 atoms): 18 to 69 s each on 8 vCPUs (AMD EPYC, Intel Xeon).", "relaxation of the likeliest forms by B3LYP-D4 in C-PCM water, in PySCF, 6 runs (2 to 10 atoms): 16 to 94 s each on 4 vCPUs (AMD EPYC).", "a search by a learned potential (OrbMol-v2, with a cheap continuum), with single points and forces by B3LYP-D4 in C-PCM water in PySCF, 2 runs (9 to 10 atoms): 65 to 107 s each on 8 vCPUs (AMD EPYC).", "vibrations by B3LYP-D4 in C-PCM water, in PySCF, 6 runs (2 to 10 atoms): 5 to 169 s each on 4 vCPUs (AMD EPYC, Intel Xeon).", "def2-TZVPD single points in PySCF, in four functionals in SMD water, and in ωB97M-V also in C-PCM and a vacuum, 8 runs (2 to 10 atoms): 9 to 130 s each on 4 vCPUs (AMD EPYC).", "a search for forms with more bound waters by a learned potential (OrbMol-v2, with a cheap continuum), with single points by B3LYP-D4 in C-PCM water in PySCF (10 atoms): 17 s on 8 vCPUs (Intel Xeon).", "a search of outer waters by a learned potential (OrbMol-v2, with a cheap continuum), 7 runs (38 to 46 atoms): 374 to 967 s each on 32 vCPUs (AMD EPYC, Intel Xeon).", "relaxation with outer waters by B3LYP-D4 in C-PCM water, in PySCF, 7 runs (38 to 46 atoms): 313 to 811 s each on 16 vCPUs (AMD EPYC, Intel Xeon).", "def2-TZVPD single points in PySCF, in three functionals in SMD water, 4 runs (42 to 46 atoms): 673 to 879 s each on 16 vCPUs (AMD EPYC).", "vibrations with outer waters by B3LYP-D4 in C-PCM water, in PySCF, 6 runs (38 to 46 atoms): 856 to 2,084 s each on 32 vCPUs (AMD EPYC, Intel Xeon).", "def2-TZVPD single points in PySCF, in three functionals in SMD water, 3 runs (38 atoms): 551 to 857 s each on 8 vCPUs (AMD EPYC, Intel Xeon)."]}